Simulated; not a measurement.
{"formula": "KDyS2", "space_group": "R-3m", "property": "point defect", "of": {"defect": "interstitial K"}, "method": {"name": "r²SCAN+rVV10 supercell at one k-point, searched from several starting structures in PBEsol, corrected for its size, and set against HSE06's band edges", "program": "VASP 6.6.1, with our DFT code for the band edges and the permittivity, and pydefect 0.10.1 for the correction"}, "notes": ["Charges from +1 to −1 were calculated, in a supercell of 48 atoms whose images lie 11.1 Å apart. There, at one mean-value k-point, away from Γ, VASP relaxed six defect structures with PBEsol, and then, with r²SCAN+rVV10, the best at each charge that the defect held. A relaxation stops, often at its first step in the second functional, once it is predicted to gain under 4 meV more in the first or 8 meV in the second, and that gain is counted. One that runs out of steps may have up to 50 meV left. The size correction (after Kumagai and Oba) uses a static permittivity of 6.9 to 13.2 by axis.", "Only its likeliest places were calculated, so a lower one may have been missed. Only the nearest neighbours are listed, so longer bonds may be left out. HSE06 often makes so wide a gap too narrow, by a few tenths of an eV or, in the widest, by over 2 eV, so levels may lie further from one edge or both than is given, and one just inside the true gap may be missed. The edges' error also passes into the formation energies of charged states, and of those with a shallow or localised carrier.", "The remaining notes are on the crystal's structure and ground state.", "Dy is calculated as trivalent, with its 4f electrons held in the core, so their moment and levels are left out. Its PAW file is pslibrary's, regenerated with an added f projector that was set by agreement with VASP.", "The gap in r²SCAN+rVV10 is usually too narrow, but the 4f levels that are left out, above all Pr's and Tb's, can really lie inside a wide gap, and make the real one narrower still."], "caution": "The crystal's structure or ground state is in some doubt; see the notes after the results.", "structure": {"cell": {"a": 4.016, "c": 21.791}, "sites": [["K", "3a", 0, 0, 0], ["Dy", "3b", 0, 0, 0.5], ["S", "6c", 0, 0, 0.2347]], "relaxed_in": "r²SCAN+rVV10", "starting_structure": "a measured one from the Crystallography Open Database"}, "values": {"host_band_gap_eV": 3.22, "stable_charges": [1, 0], "transition_levels": [{"charges": "+1/0", "above_valence_band_eV": 3.15, "below_conduction_band_eV": 0.06, "kind": "shallow donor"}], "formation_energy_with_fermi_level_at_valence_band_top_eV": {"+1": -0.58, "0": 2.58}, "formation_energy_with_fermi_level_in_mid_gap_eV": 1.03, "growth_for_these_energies": {"favours_the_defect": "most", "chemical_potentials_from_elements_at_0_K_eV": {"K": 0.0}, "in_equilibrium_with": ["elemental K"]}, "opposite_growth": {"chemical_potentials_from_elements_at_0_K_eV": {"K": -2.65}, "in_equilibrium_with": ["elemental S", "solid Dy₆S₁₁ (structure by analogy)"], "adds_to_formation_energy_eV": 2.65}}, "ground_state": {"method": "r²SCAN+rVV10", "program": "our DFT code", "energy_above_hull_meV_per_atom": 0, "magnetic_order_without_4f_moments": "none"}, "notes_on_the_results": {"notes": ["Aligned by the mean electrostatic potential, HSE06's valence-band top lies 0.36 eV below r²SCAN+rVV10's, and its conduction-band bottom 0.22 eV above r²SCAN+rVV10's, whose gap is 2.64 eV with the supercell's settings. The 4f electrons of Dy are held in the core, so any band edge, level or trapping that they would bring is left out. Unless it is said below, a deep level stays put while those edges move, so its depth changes by that edge's shift.", "The level (+1/0) is shallow: no deeper state of its electron was found by a search that began in PBEsol, and a hydrogen-like model with a calculated band mass of 0.53 free-electron masses binds it by roughly 0.064 eV.", "At a charge of +1, it has 4 S at 2.80 to 2.89 Å, 3 K at 2.86 Å and 1 Dy at 3.33 Å.", "With the Fermi level less than 0.58 eV above the valence-band top its energy is below zero, so it would form until it had pushed the Fermi level back.", "The remaining notes are on the crystal's structure and ground state.", "Learned potentials relaxed some other structures of this formula and put them higher, and DFT didn't calculate them, so one may still be lower."], "on_the_method": {"known_error": "This sort of defect wasn't checked systematically, but donors' levels deeper than 0.1 eV were 0.4 eV from measured ones on average, and anion vacancies' 0.6 eV; formation energies were 0.5 eV off for Schottky and Frenkel pairs, nearly all in halides, and a like calculation of neutral oxygen vacancies was 0.8 eV off."}}, "run_times": {"this_property": ["Our DFT code, r²SCAN single point, 2 runs (4 atoms): 6 s (108 k-points) and 8 s (400 k-points) on 4 vCPUs (AMD EPYC).", "Our DFT code, r²SCAN single point with band energies, 3 runs (4 atoms): from 6 s (108 k-points, bands at 8 k-points) to 8 s (108 k-points, bands at 68 k-points) on 4 vCPUs (AMD EPYC), summing to 20 s.", "Our DFT code, HSE06 single point (4 atoms, 108 k-points): 11 s on 16 vCPUs (AMD EPYC).", "Our DFT code, r²SCAN DFPT Γ-point phonons, permittivity and Born charges with their ground state (4 atoms, 108 k-points, 256-point k-mesh for the field's response in a reduced basis, 400-point k-mesh for the sum of the electric susceptibility): 2.8 min on 4 vCPUs (AMD EPYC).", "pydefect, finite-size charge corrections, 6 runs: 2 s each on 4 vCPUs (AMD EPYC), summing to 12 s.", "Its runs, timed or not, include those on the perfect crystal, and any on an element, but not those behind its hull of competing phases."]}}